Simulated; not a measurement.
{"formula": "In3AsP2", "space_group": "Cc", "property": "surface energy and band edges", "of": {"face": "(1 1 0)", "terminations": ["As, with In at 0.76 Å beneath it as cut", "In, with P at 0.76 Å and In at 1.04 Å beneath it as cut"]}, "method": {"name": "r²SCAN+rVV10 on a slab", "program": "dft"}, "notes": ["The slab's two sides differ, so its energy and stress are their means, and any pair of numbers is in the order of the terminations.", "The slab is bare and stoichiometric. A learned potential (PET-OMat) chose its cut."], "caution": "Some of these results are doubtful; see the notes after them.", "values": {"mean_surface_energy_J_per_m2": null, "ionisation_energy_eV": null, "electron_affinity_eV": null}, "structure": {"cell": {"a": 7.286, "b": 12.624, "c": 7.284, "beta": 109.45}, "sites": [["In", "4a", 0, 0.083, 0], ["In", "4a", 0.0097, 0.2459, 0.5008], ["In", "4a", 0.0118, 0.4124, 0.0086], ["As", "4a", 0.3821, 0.0842, 0.1275], ["P", "4a", 0.3819, 0.2517, 0.6285], ["P", "4a", 0.3825, 0.417, 0.1282]], "relaxed_in": "r²SCAN+rVV10", "starting_structure": "a calculated one from the Alexandria database", "slab": {"atoms": 36, "thickness_A": 18.1, "surface_cell": {"a": 7.28, "b": 7.29, "gamma": 99.6}}}, "ground_state": {"method": "r²SCAN+rVV10", "program": "dft", "energy_above_hull_meV_per_atom": 2, "magnetic_order": "none"}, "notes_on_the_results": {"notes": ["As cut, the slab seems to have an electric field inside, from a polar cut or from charge that passes between its sides, and it wasn't relaxed. Another termination of this face needn't have one. Such a field tilts a slab's levels, and makes its energy depend on its thickness. So its figures are unreliable, and none is given as a value.", "The cut breaks 5.7 In–As (2.62 Å) and 3.8 In–P (2.55 to 2.56 Å) bonds per nm², for the two new faces together.", "The remaining notes are on the crystal's structure and ground state.", "At its size, the gap in r²SCAN+rVV10 is typically 20 to 40% too narrow, by our tests, and can be under half the real one."], "on_the_method": {"known_error": "None applies, since it gives no value."}}, "run_times": {"this_property": ["The learned potential PET-OMat, first guess at the structure, which DFT may not use (12 atoms): 8 s on 4 vCPUs (AMD EPYC).", "The learned potential PET-OMat, screening and relaxations of candidate slabs, 5 runs (at most 128 atoms): from 47 s (1 face) to 4.8 min (15 faces) on 16 vCPUs (AMD EPYC), summing to 9.2 min.", "r²SCAN+rVV10 relaxation in a fixed cell, 4 runs (cell with vacuum): from 29 s (24 atoms, 16 k-points, 4 steps) to 2.8 min (96 atoms, 4 k-points, 4 steps) on 16 vCPUs (AMD EPYC), summing to 5.5 min.", "r²SCAN+rVV10 single point, 25 runs: from 16 s (12 atoms, 112 k-points) to 4.2 min (72 atoms, 32 k-points, cell with vacuum) on 16 vCPUs (AMD EPYC), summing to 33 min.", "r²SCAN+rVV10 single point, 4 runs: from 19 s (12 atoms, 80 k-points) to 83 s (24 atoms, 9 k-points, cell with vacuum) on 4 vCPUs, summing to 2.8 min.", "r²SCAN+rVV10 single point with band energies, 2 runs (cell with vacuum): 64 s (36 atoms, 16 k-points, bands at 20 k-points) and 3.7 min (96 atoms, 9 k-points, bands at 12 k-points) on 16 vCPUs (AMD EPYC).", "r²SCAN+rVV10 single point with band energies, 2 runs (12 atoms, bands at 1 k-point): 16 s (4×4×4 k-mesh) and 18 s (60 k-points) on 4 vCPUs (AMD EPYC).", "HSE06 single point (12 atoms, 60 k-points): 45 s on 16 vCPUs (AMD EPYC).", "HSE06 single point (24 atoms, 9 k-points, cell with vacuum): 5.5 min on 16 vCPUs (AMD EPYC).", "HSE06 single point (60 atoms, 4 k-points, cell with vacuum): 36 min on 32 vCPUs (AMD EPYC).", "Together these used 35 vCPU-hours.", "These runs were for 8 cuts of its faces together."]}}